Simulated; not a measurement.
{"formula": "BaLu2S4", "space_group": "Pnma", "property": "relaxed structure and formation energy", "method": {"name": "r²SCAN", "program": "dft", "known_error": "On compounds other than oxides and halides in our tests, it missed measured formation enthalpies by 0.06 eV per atom and volumes by 1.6% on average. Its competing phases and elements may have used any of our builds. Put on one zero, their energies agreed within 0.13 meV per atom in nine of ten, but about one magnetic run in fifty ended in another state."}, "notes": ["A learned potential took the relaxation's first steps, and DFT finished it. No distortion of lower symmetry was looked for, except any that an order of spins or orbitals brings, so the crystal may be unstable against one.", "The hull is built from a list of measured and predicted phases of these elements, in the same method. Most of those were relaxed by a learned potential and then loosely by DFT, which in a few left the potential's cell as it was.", "A label such as Lu1 counts that element's sites, in the structure's order.", "The formation energy is relative to bcc Ba, hcp Lu (ferromagnetic in r²SCAN, unlike the real metal; the moments lower that metal by about 25 meV per Lu atom) and orthorhombic S₈.", "The gap in r²SCAN is typically 20 to 30% too narrow, by our tests."], "structure": {"cell": {"a": 12.17, "b": 3.959, "c": 14.304}, "sites": [["Ba", "4c", 0.241, 0.25, 0.1631], ["Lu", "4c", 0.064, 0.25, 0.3914], ["Lu", "4c", 0.0794, 0.25, 0.8994], ["S", "4c", 0.0819, 0.25, 0.5756], ["S", "4c", 0.2941, 0.25, 0.8426], ["S", "4c", 0.3787, 0.25, 0.5235], ["S", "4c", 0.4757, 0.25, 0.2833]], "relaxed_in": "r²SCAN", "before_relaxation": {"source": "a measured one from the Crystallography Open Database", "space_group": "Pnma", "cell": {"a": 12.114, "b": 3.956, "c": 14.278}, "sites": [["Ba", "4c", 0.2413, 0.25, 0.1629], ["Lu", "4c", 0.0648, 0.25, 0.3915], ["Lu", "4c", 0.0794, 0.25, 0.8992], ["S", "4c", 0.0822, 0.25, 0.5759], ["S", "4c", 0.2929, 0.25, 0.8412], ["S", "4c", 0.3766, 0.25, 0.5236], ["S", "4c", 0.4772, 0.25, 0.2829]]}}, "values": {"formation_energy_eV_per_atom": -2.431, "energy_above_hull_meV_per_atom": 0, "cohesive_energy_eV_per_atom": 5.65, "band_gap_eV": 2.03, "gap_is_direct": true, "least_direct_gap_eV": 2.03, "density_g_per_cm3": 5.93, "volume_Å3_per_atom": 24.61, "magnetic_order": "none", "dimensions_of_bonding": 3, "is_polar": false, "nearest_neighbours_Å": {"Lu–S": 2.64, "Ba–S": 3.17}, "neighbours": {"Ba": "8 S at 3.17 to 3.33 Å", "Lu1 and Lu2": "6 S at 2.64 to 2.74 Å [LuS₆ octahedron, angles 83 to 102°]", "S1, S3 and S4": "3 Lu at 2.64 to 2.72 Å and 2 Ba at 3.17 to 3.33 Å", "S2": "3 Lu (2 at 2.72 and 1 at 2.74 Å) and 2 Ba at 3.27 Å"}, "shortest_distances_of_other_pairs_Å": {"Ba–Lu": 3.91, "Ba–Ba": 3.96, "Lu–Lu": 3.96}, "lowest_mixture_of_other_formulas": [{"formula": "Lu2S3", "space_group": "Fddd", "share_of_atoms": 0.714, "formation_energy_eV_per_atom": -2.325, "structure_is_by_analogy": true}, {"formula": "BaS", "space_group": "Fm-3m", "share_of_atoms": 0.286, "formation_energy_eV_per_atom": -2.428, "structure_is_from": "the Materials Project"}], "energy_above_that_mixture_meV_per_atom": -76}, "measured": ["Measured at an unlisted temperature: a = 12.114 Å, b = 3.956 Å and c = 14.278 Å (Schurz and Schleid, Crystals, 2011; COD 1508408). The relaxed volume is 0.7% larger. In the measured cell, the relaxed fractional coordinates put every atom within 0.03 Å of its measured place.", "Measured: density 5.99 g/cm³ (CaFe2O4 type, X-ray density).", "Measured: volume 24.44 Å³/atom (293 K, diffraction)."], "notes_on_the_results": {"notes": ["Through its 8 S, Ba shares faces with 2 Ba and 2 Lu, edges with 5 Lu, and corners with 2 Ba and 8 Lu. Through its 6 S, Lu1 shares faces with 2 Ba, edges with 4 Lu, and corners with 6 Ba and 4 Lu (Lu–S–Lu 122 to 132°). Through its 6 S, Lu2 shares edges with 5 Ba and 4 Lu, and corners with 2 Ba and 4 Lu (Lu–S–Lu 122 to 132°).", "Learned potentials relaxed some other structures of this formula and put them higher, and DFT didn't calculate them. The nearest are in space groups I4_1/amd and Fd-3m, and are estimated to lie about 135 and 150 meV per atom higher.", "The relaxed crystal is itself among the listed phases, one from the Materials Project, and the Materials Project or the COD lists a sample in its space group.", "No moments survive from a start with parallel spins.", "The band gap is direct, at Γ."]}, "run_times": {"relaxation_and_ground_state": ["r²SCAN single point (28 atoms, 12 k-points, spin-polarised): 50 s on 4 vCPUs (AMD EPYC).", "r²SCAN single point (28 atoms, 56 k-points): 18 s on 16 vCPUs (AMD EPYC).", "r²SCAN relaxation (28 atoms, 12 k-points, 6 steps): 19 s on 16 vCPUs (AMD EPYC).", "r²SCAN single point with band energies (28 atoms, 12 k-points, bands at 64 k-points): 30 s on 16 vCPUs (AMD EPYC).", "r²SCAN single point with band energies (28 atoms, 12 k-points, bands at 5 k-points): 30 s on 4 vCPUs (AMD EPYC).", "Together these used 23 vCPU-minutes."]}}